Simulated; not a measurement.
{"formula": "C28H14I2N4S12", "space_group": "P-1", "property": "plasma frequency and Fermi velocity", "method": {"name": "r²SCAN+rVV10", "program": "The DFT code and BoltzTraP2 26.3.1", "known_error": "In our tests on 28 metals, its plasma frequencies missed the measured ones by 13% in the median and were mostly too high, most of all in the magnets Fe and FeSn, at 1.7 and 2.6 times the measured."}, "notes": ["BoltzTraP2 interpolated the bands from 391 irreducible k-points. The sums over the Fermi surface are at 300 K, without spin–orbit coupling. The plasma frequency is Drude's, unscreened. All electrons are taken to have one mean free path λ, which isn't calculated. Correlations that make electrons heavier are left out.", "These are the figures of the magnetic order that is given, and can change much with that order.", "The remaining notes are on the crystal's structure and ground state.", "Without a U, r²SCAN+rVV10 can turn an insulating salt or complex with moments into a metal.", "r²SCAN+rVV10 can give a metal moments that are too large, or that the real one lacks, and can choose the wrong order."], "caution": "Some of these results are doubtful; see the notes after them.", "structure": {"cell": {"a": 8.109, "b": 8.36, "c": 12.472, "alpha": 81.88, "beta": 82.77, "gamma": 80.78}, "sites": [["C", "2i", 0.0104, 0.0708, 0.39], ["C", "2i", 0.0205, 0.1422, 0.2786], ["C", "2i", 0.0837, 0.891, 0.7942], ["C", "2i", 0.0971, 0.0467, 0.5711], ["C", "2i", 0.1078, 0.1155, 0.4644], ["C", "2i", 0.1394, 0.246, 0.2379], ["C", "2i", 0.1991, 0.3072, 0.9173], ["C", "2i", 0.2264, 0.4695, 0.9477], ["C", "2i", 0.2375, 0.4699, 0.7094], ["C", "2i", 0.3403, 0.6474, 0.5348], ["C", "2i", 0.3507, 0.5532, 0.7408], ["C", "2i", 0.35, 0.828, 0.2279], ["C", "2i", 0.364, 0.7241, 0.4307], ["C", "2i", 0.4599, 0.9112, 0.2604], ["H", "2i", 0.0999, 0.2555, 0.9726], ["H", "2i", 0.1167, 0.5627, 0.9372], ["H", "2i", 0.1698, 0.085, 0.6276], ["H", "2i", 0.1906, 0.2064, 0.4369], ["H", "2i", 0.2539, 0.4547, 0.0324], ["H", "2i", 0.3133, 0.2187, 0.9201], ["H", "2i", 0.4748, -0.0026, 0.7904], ["N", "2i", 0.1718, 0.9191, 0.8538], ["N", "2i", 0.2419, 0.3296, 0.2075], ["S", "2i", 0.1234, 0.3253, 0.7848], ["S", "2i", 0.2004, 0.5072, 0.5724], ["S", "2i", 0.2617, 0.6861, 0.3241], ["S", "2i", 0.4087, 0.5448, 0.8712], ["S", "2i", 0.4445, 0.6872, 0.6396], ["S", "2i", 0.4986, 0.8698, 0.3953], ["I", "2i", 0.2808, 0.8607, 0.0704]], "relaxed_in": "r²SCAN+rVV10", "starting_structure": "a measured one from the Crystallography Open Database"}, "values": {"plasma_frequency_eV": 0.16, "rms_fermi_velocity_1e5_m_per_s": 0.36, "resistivity_times_mean_free_path_1e-16_ohm_m2": 793, "lowest_plasma_frequency_eV": 0.08, "highest_plasma_frequency_eV": 0.22, "resistivity_times_mean_free_path_along_best_axis_1e-16_ohm_m2": 451, "resistivity_times_mean_free_path_along_worst_axis_1e-16_ohm_m2": null, "spin_polarisation_of_current_percent": 29}, "ground_state": {"method": "r²SCAN+rVV10", "program": "dft", "energy_above_hull_meV_per_atom": 378, "magnetic_order": "ferromagnetic", "kind_of_order_is_decided_in_this_method": false}, "notes_on_the_results": {"notes": ["The plasma frequency is 0.22 eV at 3° from b, 0.14 at 12° from the normal to the ab plane and 0.08 at 5° from the normal to the bc plane, with a root mean square of 0.16.", "The resistivity times λ is 451 × 10⁻¹⁶ Ω m² along b, 899 at 10° from c and 2200 at 5° from the normal to the bc plane, with a harmonic mean of 793. A product of over 999 isn't given as a value, since it is only rough, and the k-mesh's noise can make it far too low.", "The mean plasma frequency is 0.13 eV for the majority spin and 0.09 eV for the minority spin, which add in squares. In these sums the two spins have 0.05 and 0.05 states per eV and atom, with root-mean-square velocities of 0.41 and 0.29 × 10⁵ m/s. With one relaxation time, the current's spin polarisation is 29%, in favour of the majority spin.", "A plasma frequency under 0.2 eV may be mostly the k-mesh's noise.", "The remaining notes are on the crystal's structure and ground state.", "The magnetic order is undecided, since a rougher run with opposed spins, which are slight within the atomic spheres, ended near or below parallel spins and wasn't followed up.", "The ground state's Fermi level lies about 0.7 eV above a gap of about 0.3 eV, with 4 electrons between them for every 60 atoms, and about 0.2 eV below a gap of about 1.4 eV, with 2 holes between them for every 60 atoms."]}, "run_times": {"this_property": ["r²SCAN+rVV10 single point with band energies, 5 runs (60 atoms, 108 k-points, spin-polarised): from 2.6 min (bands at 132 k-points) to 13 min (bands at 320 k-points) on 16 vCPUs, summing to 28 min.", "BoltzTraP2, band interpolation and Boltzmann transport, 3 runs (60 atoms, 6 bands): from 2 s (391 irreducible k-points) to 3 s (132 irreducible k-points) on 4 vCPUs (Intel Xeon), summing to 8 s.", "Together these used 7.4 vCPU-hours."]}}